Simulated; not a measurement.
{"formula": "BaAg", "space_group": "Pm-3m", "property": "optical response and colour of a metal", "method": {"name": "r²SCAN", "program": "dft", "known_error": "In our tests on 21 metals, its reflectance near 633 nm missed the measured one by 4 percentage points in the median, but by 19 to 28 in copper, TiN and AuAl₂, and in an earlier test by 38 in VN."}, "notes": ["The spectrum is that of independent particles, without local fields or spin–orbit coupling. The free electrons' damping isn't calculated, but taken as 0.1 eV. The transitions between bands are smeared by 0.1 eV, and their lifetimes, which would smooth peaks and dips, are left out.", "A reflectance is a flat surface's at normal incidence, and the colour is that of its mirror reflection in daylight. They and ε are means over polarisations. The film is free-standing and has that mean ε, and the sunlight is AM1.5G. The sphere is far smaller than the wavelength, and a value for a range is a mean over photon energy. The dip is the lowest clear local minimum from 390 to 750 nm, and its place is only rough.", "r²SCAN puts the filled d bands of Ag too high, so any transitions from them begin too low, in a true metal by some tenths of an eV.", "The lowest plasmon is taken as the first energy at which ε₁ rises through zero with an ε₂ under 2, or under 5 if that zero is sharp. The strongest peak of energy loss can lie far higher."], "values": {"unscreened_plasma_energy_of_free_electrons_eV": 4.92, "lowest_plasmon_eV": 6.65, "interband_onset_eV": null, "reflectance_percent": {"450 nm": 51, "550 nm": 35, "633 nm": 22, "650 nm": 22}, "permittivity_at_633_nm": {"ε1": 3.8, "ε2": 4.5}, "dip_in_reflectance": {"wavelength_nm": 650, "reflectance_percent": 22}, "interband_ε2": {"0.5 eV": 1.6, "0.75 eV": 1.3, "1 eV": 1.6, "1.25 eV": 3.7, "1.5 eV": 6.0, "2 eV": 4.5, "3 eV": 9.1, "5 eV": 4.6}, "colour_CIELAB": {"L*": 65, "a*": -5, "b*": -19, "C*": 20}, "sunlight_absorbed_by_an_opaque_piece_percent": 50, "daylight_through_a_10_nm_film_percent": 44, "absorption_of_a_small_sphere_in_water_um2_per_um3": {"400 to 700 nm": 18, "700 to 1350 nm": 19}, "mean_interband_ε2_from_800_to_2500_nm": 2.7}, "structure": {"cell": {"a": 4.08}, "sites": [["Ba", "1a", 0, 0, 0], ["Ag", "1b", 0.5, 0.5, 0.5]], "relaxed_in": "r²SCAN", "starting_structure": "a calculated one from the Alexandria database"}, "ground_state": {"method": "r²SCAN", "program": "dft", "energy_above_hull_meV_per_atom": 39, "magnetic_order": "none"}, "notes_on_the_results": {"notes": ["The mean ε₁ first rises through zero at 1.70 eV, but with an ε₂ of 5.4 that is too damped to count as a plasmon. The lowest zero that is sharp, or has little loss, is the plasmon at 6.65 eV.", "Up to 8 eV, the mean ε₂ of the transitions between bands has local peaks of 6.0 at 1.5 eV, 15 at 2.7 eV, 4.7 at 5.0 eV and 2.3 at 7.1 eV. It is already over 1 at 0.3 eV, the lowest energy that is looked at, so no onset is given. A clear window, in which it stays under 1 just above the plasmon, is looked for only where the plasmon lies under 5 eV.", "Between 0.5 and 5 eV, a small sphere of it in water absorbs with its most prominent peak at 4.16 eV, where its cross-section for each volume is 109 μm² per μm³ and ε is −1.8 + 3.2i. The sphere's plasmon needs ε₁ near −3.5 and a small ε₂.", "The remaining notes are on the crystal's structure and ground state.", "The crystal lies 39 meV per atom above another structure of this formula, a measured one (COD 2105337) in space group Pnma."]}, "run_times": {"this_property": ["r²SCAN single point with independent-particle optics (2 atoms, 864 k-points, 40 bands, k·p interpolation between the k-points): 23 s on 4 vCPUs (Intel Xeon)."]}}